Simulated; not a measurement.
{"formula": "Na3Y(PO4)2", "space_group": "C2/m", "property": "electric field gradients and quadrupole couplings", "method": {"name": "r²SCAN", "program": "dft", "known_error": "In our tests on 74 crystals, 83 quadrupole couplings of various elements lay typically 10% from the measured ones, and within 25% four times in five, though small ones can be far off."}, "notes": ["The gradients are for atoms at rest. Vzz is the tensor's principal value of largest size. A coupling is the size of eQVzz/h, for the isotope's tabulated quadrupole moment Q (Stone, IAEA, INDC(NDS)-0833, 2021). A site's number counts its element's sites in the structure's order.", "The remaining notes are on the crystal's structure and ground state.", "The gap in r²SCAN is typically 20 to 30% too narrow, by our tests."], "caution": "The crystal's structure or ground state is in some doubt; see the notes after the results.", "structure": {"cell": {"a": 8.83, "b": 5.599, "c": 7.027, "beta": 90.32}, "sites": [["Na", "2a", 0, 0, 0], ["Na", "4i", 0.3153, 0, 0.2088], ["Y", "2c", 0, 0, 0.5], ["P", "4i", 0.3472, 0, 0.7267], ["O", "4i", 0.2536, 0, 0.5411], ["O", "4i", 0.2433, 0, 0.8973], ["O", "8j", 0.0476, 0.2759, 0.2699]], "relaxed_in": "r²SCAN", "starting_structure": "a calculated one, made by putting other elements into a structure from the Materials Project or the Crystallography Open Database and relaxing it with the learned potential PET-OMat"}, "values": {"sites": {"Na1": {"Vzz_1e21_V_per_m2": -1.51, "asymmetry": 0.11, "Vzz_axis": "towards a neighbouring O", "isotope": "23Na", "quadrupole_coupling_size_MHz": 3.8, "highest_NQR_line_MHz": 1.9}, "Na2": {"Vzz_1e21_V_per_m2": -1.62, "asymmetry": 0.21, "Vzz_axis": "towards a neighbouring O", "isotope": "23Na", "quadrupole_coupling_size_MHz": 4.08, "highest_NQR_line_MHz": 2.05}, "Y": {"Vzz_1e21_V_per_m2": -5.89, "asymmetry": 0.53}, "P": {"Vzz_1e21_V_per_m2": -1.99, "asymmetry": 0.33}, "O1": {"Vzz_1e21_V_per_m2": 8.6, "asymmetry": 0.21, "isotope": "17O", "quadrupole_coupling_size_MHz": 5.32, "highest_NQR_line_MHz": 1.58}, "O2": {"Vzz_1e21_V_per_m2": 7.91, "asymmetry": 0.01, "isotope": "17O", "quadrupole_coupling_size_MHz": 4.9, "highest_NQR_line_MHz": 1.47}, "O3": {"Vzz_1e21_V_per_m2": 8.4, "asymmetry": 0.05, "isotope": "17O", "quadrupole_coupling_size_MHz": 5.2, "highest_NQR_line_MHz": 1.56}}}, "ground_state": {"method": "r²SCAN", "program": "dft", "energy_above_hull_meV_per_atom": 11, "magnetic_order": "none"}, "notes_on_the_results": {"notes": ["The remaining notes are on the crystal's structure and ground state.", "The crystal lies 11 meV per atom above another structure of this formula, one built by analogy with a form of K₃HoP₂O₈, in space group P-1."]}, "run_times": {"this_property": ["r²SCAN single point with electric field gradients (14 atoms, 245 k-points): 4 s on 16 vCPUs (Intel Xeon)."]}}